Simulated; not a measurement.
{"step": "CH3CCH* → CH2CCH* + H*", "face": "RuAl(100)", "about": "Part of a network of reactions for the thermal atomic layer deposition of RuAl on itself. The slab was cut from the crystal at rev-vdW-DF2's lattice (a = 2.993 Å), and is 8.8 Å thick, with its lowest 57% of atoms held and Al outermost. In rev-vdW-DF2 it had the lowest surface energy of 8 endings of 5 low-index faces that aren't polar, each in its smallest cell, at chemical potentials midway between those of the film's equilibria with its two neighbouring solids. In rev-vdW-DF2's tests of this slab with Cl, CO and an adatom, a finer k-mesh than the energies' moved an energy of adsorption by up to 0.02 eV (0.9%), a wider cell (where the site was the same) by 0.02 eV (0.9%), and more held layers by 0.02 eV (1.2%), where the percentages are of those energies' mean size.", "method": "Plane-wave PAW DFT in our DFT code. rev-vdW-DF2 made the structures and vibrations, from starts that learned potentials proposed, and r²SCAN+rVV10, optB88-vdW and RPBE are single points on those structures. optB88-vdW is close kin to rev-vdW-DF2, so their agreement shows little, and RPBE has no dispersion, so it binds large fragments too weakly. A star marks what is adsorbed. Each fragment is alone in its cell on a clean face, where a film that grows is crowded and rough. Energies are electronic, with no zero-point energy unless they say so. The slab is Al48Ru36, with its lowest 48 atoms held, in a cell of 1.07 nm² by 25 Å, with a dipole correction. Its k-mesh is 2×2 shifted for structures and 3×3 for energies, which are extrapolated from a Gaussian smearing of 0.2 eV. Each energy had a search for lower electronic states. rev-vdW-DF2's also tested for a magnet, and the other methods have spin only where it found one. Wavenumbers are with the slab held still, so by the reduced mass the stretch of a bond to one of its atoms is too low, by up to about half where that atom is much the lighter. Reactants and products are each at their lowest found, and apart, from runs that aren't among those timed here. Free molecules and solids were relaxed in rev-vdW-DF2 too, in cells and meshes of their own, and each method has one cutoff for them and the slab. Atoms count as bonded within 1.22 times the sum of their covalent radii plus 0.1 Å, and hollows of different stacking aren't told apart.", "search": "The learned potential PET-MAD began 18 scans and 40 guesses with the bonds half made, and refined the lowest, which it also tried at 24 other places. Another learned potential climbed from 32 copies of the lowest tops. DFT tried 4 of the lowest paths, and a lower one may exist. Moves between sites and conformers are taken to be faster than the step. One calculator jumped between all these structures, which is the likely cause of any warning on its trajectory's energy.", "known_errors": ["Against 15 barriers of small molecules on Ru, Rh, Ir and NiAl, derived from measurements (three are those of functionals that match molecular beams, one of them RPBE), the mean absolute error was 0.41 eV (46% of the mean size) in rev-vdW-DF2, 0.50 (55%) in r²SCAN+rVV10, 0.35 (39%) in optB88-vdW and 0.16 (18%) in RPBE. On average rev-vdW-DF2 put the 7 from the gas 0.56 eV (77%) too low, the 5 splittings on the surface 0.29 eV (31%) too low and the 3 recombinations 0.28 eV (22%) too high. In rev-vdW-DF2, 29 differences between them of over 0.2 eV (0.87 on average) were 58% off, and 86% had the right sign. So rev-vdW-DF2 missed our pass mark (0.2 eV and 25%, with differences under 50% off and 85% right in sign). RPBE met it. Trends between faces are barely tested. No measured case had a halogen, a precursor or a large ligand, or was on Mo or a silicide.", "A random 162 steps were searched again on PET-MAD alone, about three times as hard and from another seed. In rev-vdW-DF2 its top was over 0.1 eV lower (about 14% of a typical barrier) in 24, and that much higher in 11. Only 10 of the lower ones were converged saddles that lead to the products, and those were at most 0.5 eV lower.", "As a test of the program alone, VASP made r²SCAN+rVV10 single points on the same structures for 1099 steps of smaller fragments without spin. Its barriers differed from our DFT code's by a mean 0.004 eV (0.6% of their mean size), and by at most 0.03."], "outcome": "The top is a saddle that was converged on DFT's forces, with a negative curvature along its mode. DFT relaxations from its two sides gave the structures before and after it. Those could stop at 0.05 eV/Å, so either may be a shelf and no true minimum.", "top_above_the_reactants_eV": {"rev-vdW-DF2": 1.47, "r²SCAN+rVV10": 1.52, "optB88-vdW": 1.52, "RPBE": 1.79, "range": "0.32 eV, 20% of their mean size (0.05 eV without RPBE)"}, "top_above_the_free_molecule_eV": {"rev-vdW-DF2": -0.18, "r²SCAN+rVV10": -0.01, "optB88-vdW": -0.23, "RPBE": 0.62, "range": "0.85 eV, 327% of their mean size (0.22 eV without RPBE)", "signs": "differ, but only by RPBE's"}, "reaction_energy_eV": {"rev-vdW-DF2": 0.07, "r²SCAN+rVV10": 0.04, "optB88-vdW": 0.1, "RPBE": 0.38, "range": "0.34 eV, 231% of their mean size (0.06 eV without RPBE)", "signs": "agree"}, "rates": {"about": "By transition-state theory, at kT/h over the highest in free energy of the top and the two sides, with no tunnelling, diffusion or count of equivalent paths. Where two fragments meet, a constant is per site, and is to be multiplied by both coverages. The adsorbate's atoms vibrate harmonically on a rigid slab, with imaginary modes and those under 50 cm⁻¹ raised to that, which understates the entropy of what is loosely bound.", "°C": [200, 300, 400], "forward": {"rev-vdW-DF2_zero_point_change_to_the_top_eV": -0.19, "rev-vdW-DF2_prefactor_over_the_top_at_300_°C_per_s": "2.5e+12", "log10_rate_constant_per_s": {"rev-vdW-DF2": [-1.3, 1.1, 2.8], "r²SCAN+rVV10": [-1.8, 0.7, 2.5], "optB88-vdW": [-1.8, 0.7, 2.5], "RPBE": [-4.7, -1.6, 0.5], "range": [3.4, 2.7, 2.3], "range_without_RPBE": [0.5, 0.4, 0.3]}}, "backward": {"rev-vdW-DF2_zero_point_change_to_the_top_eV": -0.05, "rev-vdW-DF2_prefactor_over_the_top_at_300_°C_per_s": "3.5e+13", "log10_rate_constant_per_s": {"rev-vdW-DF2": [-1.0, 1.6, 3.5], "r²SCAN+rVV10": [-1.7, 1.0, 2.9], "optB88-vdW": [-1.1, 1.5, 3.3], "RPBE": [-0.9, 1.7, 3.5], "range": [0.8, 0.7, 0.6], "range_without_RPBE": [0.7, 0.6, 0.6]}}, "from_the_gas": {"about": "Of an ideal gas that is trapped at every collision, and then either leaves or takes this step, on 15 sites a nm².", "collisions_per_site_and_s_at_10_Pa": [13000.0, 12000.0, 11000.0], "log10_chance_per_collision": {"rev-vdW-DF2": [-1.2, -1.7, -2.0], "r²SCAN+rVV10": [-3.0, -3.2, -3.3], "optB88-vdW": [-0.7, -1.3, -1.6], "RPBE": [-9.7, -8.8, -8.0], "range": [9.0, 7.5, 6.4], "range_without_RPBE": [2.3, 1.9, 1.7]}}}, "in_rev-vdW-DF2": {"apart": {"CH3CCH*": "C to 1 Al (×2)", "CH2CCH*": "C to 2 Al and 1 Ru; C to 2 Al; C to 1 Al", "H*": "H to 1 Al"}, "along_the_path": {"before": {"eV_against_the_top_on_the_structures_mesh": -1.11, "parting_C4–H7_Å": 1.11, "bonded": "C to 2 Al and 1 Ru; C to 1 Al"}, "top": {"eV_against_the_top_on_the_structures_mesh": 0.0, "parting_C4–H7_Å": 1.82, "bonded": "C to 2 Al; C to 1 Al; H to 1 Al"}, "after": {"eV_against_the_top_on_the_structures_mesh": -0.35, "parting_C4–H7_Å": 2.97, "bonded": "C to 2 Al and 1 Ru; C to 1 Al; H to 1 Al"}}, "at_the_top": {"bonds_to_the_slab_Å": {"C1–Al(s)": [1.96, 2.5], "C3–Al(s)": [1.99], "H7–Al(s)": [1.69]}, "own_bonds_Å": {"C1–H2": 1.13, "C1–C3": 1.43, "C3–C4": 1.39, "C4–H5": 1.09, "C4–H6": 1.1}, "bader_charge_e": -2.19, "bader_charges_e": {"C1": -0.89, "H2": -0.09, "C3": -0.63, "C4": -0.07, "H5": 0.01, "H6": 0.02, "H7": -0.56}, "work_function_eV": {"clean": 3.36, "with_it": 3.8}, "largest_move_of_a_slab_atom_Å": 0.22, "wavenumbers_cm-1": "684i 79 182 203 263 379 450 491 606 753 791 915 981 1087 1160 1301 1422 1482 2625 2986 3071", "structure_Å": "C1 0.00 0.00 1.36; H2 0.33 -0.90 1.96; C3 0.54 1.25 1.80; C4 1.55 1.28 2.76; H5 2.00 2.22 3.08; H6 1.71 0.43 3.43; H7 2.98 0.63 1.86; Al(s) -1.49 -0.16 0.10; Al(s) 1.07 -1.82 0.03; Al(s) 0.24 2.41 0.21; Al(s) 2.83 0.70 0.18"}}, "notes": ["No barrier was sought between the gas and its adsorbed state."], "doubts": ["Some of these results are doubtful; see the notes after them."], "notes_on_the_results": {"doubts": ["CH3CCH* had the program's warning on its electronic state: density in vacuum."]}, "run_times": ["a search for a fragment's poses with the learned potential PET-MAD (91 atoms): 563 s on 16 vCPUs (AMD EPYC).", "a search for a step's saddles with the learned potential PET-MAD (91 atoms): 916 s on 16 vCPUs (AMD EPYC).", "rev-vdW-DF2 search for a saddle and its ends in our DFT code, with the learned potential PET-MAD choosing the steps, 2 runs (91 atoms): 429 to 990 s each on 16 vCPUs (AMD EPYC, Intel Xeon).", "rev-vdW-DF2 relaxation of a slab in our DFT code (84 atoms): 28 s on 16 vCPUs (AMD EPYC).", "rev-vdW-DF2 single point on a slab in our DFT code, with a search for lower electronic states, 3 runs (84 to 91 atoms): 19 to 303 s each on 16 vCPUs (AMD EPYC).", "r²SCAN+rVV10 single point on a slab in our DFT code, with a search for lower electronic states, 2 runs (84 to 91 atoms): 89 to 177 s each on 16 vCPUs (AMD EPYC).", "optB88-vdW single point on a slab in our DFT code, with a search for lower electronic states, 2 runs (84 to 91 atoms): 42 to 64 s each on 16 vCPUs (AMD EPYC).", "RPBE single point on a slab in our DFT code, with a search for lower electronic states, 2 runs (84 to 91 atoms): 21 to 39 s each on 16 vCPUs (AMD EPYC).", "searches for saddles and their ends with a learned potential, and not DFT (91 atoms): 25 s on one shared H100.", "rev-vdW-DF2 force constants of an adsorbate by finite differences in our DFT code, 2 runs (91 atoms): 271 to 426 s each on 16 vCPUs (AMD EPYC)."]}